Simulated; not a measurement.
{"formula": "KNaWF6", "space_group": "P-31c", "property": "relaxed structure and formation energy", "method": {"name": "r²SCAN+U (U = 3 eV on W)", "program": "dft", "known_error": "On oxides and halides with a U in our tests, it missed measured formation enthalpies by 0.03 eV per atom and volumes by 1% on average. Its competing phases and elements may have used any of our builds. Put on one zero, their energies agreed within 0.13 meV per atom in nine of ten, but about one magnetic run in fifty ended in another state."}, "notes": ["A learned potential took the relaxation's first steps, and DFT finished it. No distortion of lower symmetry was looked for, except any that an order of spins or orbitals brings, so the crystal may be unstable against one.", "The values with spin–orbit coupling rest on a further run, with no atom moved and the spins started along c. All the others leave it out.", "The hull is built from a list of measured and predicted phases of these elements, in the same method. Most of those were relaxed by a learned potential and then loosely by DFT, which in a few left the potential's cell as it was.", "The energies of the metals with a U, and of O₂, F₂ and Cl₂, each have a shift that is fitted to measured formation enthalpies.", "In our tests on fluorides of Cr and Co, the method favoured the metal's higher valence by about 0.2 eV per metal atom, which bears on the energy above the hull.", "The formation energy is relative to bcc K, bcc Na, W's fitted energy and F₂'s fitted energy.", "Our list of phases has no other structure of this formula, so none was compared.", "The formation energy isn't corrected for spin–orbit coupling.", "The gap in r²SCAN+U may be too narrow, but a U on Mo or W can also open a gap in a crystal that is really a metal.", "The magnetic orders were compared without spin–orbit coupling, which is strong on W, and can change which is lowest.", "r²SCAN+U can choose the wrong magnetic order, or give one to a crystal that really has none."], "caution": "Some of these results are doubtful; see the notes after them.", "values": {"formation_energy_eV_per_atom": -2.915, "energy_above_hull_meV_per_atom": 24, "band_gap_eV": 2.32, "gap_is_direct": true, "least_direct_gap_eV": 2.32, "density_g_per_cm3": 3.84, "volume_Å3_per_atom": 17.29, "magnetic_order": "ferromagnetic", "kind_of_order_is_decided_in_this_method": false, "net_moment_μB_per_formula_unit": 2.0, "band_gap_with_spin_orbit_eV": 2.26, "dimensions_of_bonding": 3, "is_polar": false, "nearest_neighbours_Å": {"W–F": 1.98, "Na–F": 2.31, "K–F": 2.66}, "neighbours": {"K": "6 F at 2.66 Å [KF₆ octahedron, angles 86 to 94°]", "Na": "6 F at 2.31 Å [NaF₆ octahedron, angles 73 to 98°]", "W": "6 F at 1.98 Å [WF₆ octahedron]", "F": "1 W at 1.98 Å, 1 Na at 2.31 Å and 1 K at 2.66 Å"}, "shortest_distances_of_other_pairs_Å": {"Na–W": 3.3}, "lowest_mixture_of_other_formulas": [{"formula": "K2WF7", "space_group": "P2_1/c", "share_of_atoms": 0.556, "formation_energy_eV_per_atom": -3.019, "structure_is_by_analogy": true}, {"formula": "Na3WF7", "space_group": "Cm", "share_of_atoms": 0.306, "formation_energy_eV_per_atom": -2.936, "structure_is_from": "Alexandria"}, {"formula": "Na2WF6", "space_group": "P4_2/mnm", "share_of_atoms": 0.125, "formation_energy_eV_per_atom": -2.916, "structure_is_from": "OQMD"}, {"formula": "W", "share_of_atoms": 0.014}], "energy_above_that_mixture_meV_per_atom": 24}, "structure": {"cell": {"a": 5.709, "c": 11.029}, "sites": [["K", "2b", 0, 0, 0], ["Na", "2c", "1/3", "2/3", 0.25], ["W", "2d", "2/3", "1/3", 0.25], ["F", "12i", 0.0428, 0.3877, 0.6474]], "relaxed_in": "r²SCAN+U (U = 3 eV on W)", "before_relaxation": {"source": "a calculated one from the Alexandria database", "space_group": "P-31c", "cell": {"a": 5.863, "c": 11.003}, "sites": [["K", "2b", 0, 0, 0], ["Na", "2c", "1/3", "2/3", 0.25], ["W", "2d", "2/3", "1/3", 0.25], ["F", "12i", 0.0433, 0.3888, 0.6457]]}}, "notes_on_the_results": {"notes": ["The lowest orders that were compared lie within 1 meV per magnetic atom of each other, so in this method the crystal would order only below about 10 K, if at all, unless other pairs of spins couple more strongly.", "Through its 6 F, Na shares edges with 3 W. Through its 6 F, W shares edges with 3 Na. That count leaves out K.", "The lowest calculated mixture of competing phases rests on the fitted energy of W, with which that metal's compounds are usually off by 0.1 eV for each of its atoms, and seldom by over 0.3. Alloys and other metal-rich compounds of W are left out in r²SCAN+U, and one of them might lower the mixture.", "The magnetic order is undecided, since the lowest states are too close to rank with confidence.", "Occupations of the d shells' natural orbitals, out of 1 for each spin, with U = 3 eV on W: W, majority 0.98 × 2, 0.27 × 2, 0.19 and minority 0.26 × 2, 0.16, 0.14 × 2.", "The electrons with a U may settle in several states, and this is the lowest that a search found in this cell.", "The band gap is direct, at Γ. Both edges of the gap belong to the majority spin."]}, "run_times": {"relaxation_and_ground_state": ["The learned potential PET-MAD, first guess at the structure, which DFT may not use (18 atoms): 15 s on 4 vCPUs (AMD EPYC).", "r²SCAN+U single point, 5 runs (18 atoms, spin-polarised): from 12 s to 24 s (both of those: 48 k-points) on 4 vCPUs (Intel Xeon), summing to 87 s.", "r²SCAN+U single point, 6 runs (spin-polarised): from 8 s to 21 s (both of those: 36 atoms, 16 k-points, light settings) on 16 vCPUs, summing to 78 s.", "r²SCAN+U search for the lowest filling of the orbitals, 2 runs (18 atoms, 12 k-points, spin-polarised, light settings): 17 to 71 s each on 4 vCPUs (Intel Xeon).", "r²SCAN+U relaxation (18 atoms, 48 k-points, spin-polarised, 7 steps): 11 s on 16 vCPUs (Intel Xeon).", "r²SCAN+U single point (18 atoms, 32 k-points, light settings): 9 s on 4 vCPUs (Intel Xeon).", "r²SCAN+U single point with band energies, 2 runs (18 atoms, 150 k-points, spin-polarised): 12 s (bands at 3 k-points) and 21 s (bands at 36 k-points) on 16 vCPUs (Intel Xeon).", "r²SCAN+U single point with band energies (18 atoms, 32 k-points, bands at 10 k-points, spin-polarised): 34 s on 4 vCPUs (Intel Xeon).", "r²SCAN+U+SOC single point with band energies (18 atoms, 32 k-points, bands at 10 k-points): 10 s on 16 vCPUs (AMD EPYC).", "Together these used 51 vCPU-minutes."]}}